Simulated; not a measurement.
{"formula": "NiI2", "space_group": "R-3m", "property": "the electronic and static permittivities, Born charges and optical vibrations at Γ", "method": {"name": "the dielectric response, starting from the crystal as relaxed in B3LYP", "program": "our DFT code", "run_in": "B3LYP", "as_run": ["Our DFT code calculated the response to a field and the vibrations at Γ by perturbation theory in B3LYP, for the relaxed crystal, in its magnetic order. The force constants come from a coarser k-mesh than usual, on which soft polar vibrations come out too soft."], "by_quantity": ["birefringence: B3LYP, of the electrons alone, at long wavelengths; in size", "refractive index: B3LYP, of the electrons alone, at long wavelengths"], "in_general": "Perturbation theory gives the electronic permittivity and, except in most magnets, the Born charges. Where it can't take the ground state's functional, another stands in. Harmonic vibrations give the ions' part. Against measurements, r²SCAN's electronic permittivity was typically 5% off (HSE06's 2%), at worst 31% high or 66% low, and the top frequency 3%. Across 120 crystals, r²SCAN's static permittivity was typically 4% off below 20, and 21% above. Our DFT code gives the electrons' response and force constants. A repeat uses VASP. Our own scripts take slopes where runs give only forces or Berry phases, impose symmetry and sum rules, find the modes, and apply Gonze and Lee's formulas."}, "notes": ["Our DFT code calculated the response to a field and the vibrations at Γ by perturbation theory in B3LYP, for the relaxed crystal, in its magnetic order. The force constants come from a coarser k-mesh than usual, on which soft polar vibrations come out too soft."], "caution": "Some of these results are doubtful; see the notes after them.", "values": {"electronic_permittivity": 3.71, "static_permittivity": 5.5, "refractive_index": 1.927, "birefringence": 0.658, "lowest_optical_vibration_at_Γ_in_cm⁻¹": 64, "highest_vibration_at_Γ_without_the_longitudinal_shift_in_cm⁻¹": 172, "highest_vibration_at_Γ_with_the_longitudinal_shift_in_cm⁻¹": 174}, "structure": {"cell": {"a": 4.061, "c": 29.328}, "sites": [["Ni", "3a", 0, 0, 0], ["I", "6c", 0, 0, 0.2802]], "relaxed_in": "B3LYP", "starting_structure": "a calculated one from the Materials Project"}, "notes_on_the_results": {"notes": ["Electronic permittivity ε∞, with the ions held: 4.50 in the plane of a and b and 2.14 along c, with a mean of 3.71. Well below the gap and above the vibrations, the mean gives a refractive index of 1.927, and the birefringence is 0.658, with the lower index for a field along c.", "Born charges in e, as means over directions: Ni +1.74 (principal values +0.49, +2.37 and +2.37), I −0.87 (principal values −1.19, −1.19 and −0.24).", "Static permittivity, with the ions free and the cell held: 7.17 in the plane of a and b and 2.20 along c, with a mean of 5.51. Of the 1.80 that the ions add to the mean, 1.78 comes from the vibration at 125 cm⁻¹ (kinetic energy 81% Ni and 19% I). The polar vibrations' mean frequency, weighted by what each adds and taken over inverse squares, is 125 cm⁻¹.", "Optical vibrations at Γ, without the longitudinal shift, in cm⁻¹: 64 (×2), 114, 125* (×2), 172*. Those marked * are infrared-active. The lowest one's kinetic energy is 100% I, and the highest one's 81% Ni and 19% I. With the field that a long polar wave brings, the highest frequency in any direction is 174 cm⁻¹."], "on_the_method": {"caveats": ["Its layers, chains or molecules are all but unbound in this functional, so its volume probably depends on where the relaxation stopped."]}}, "run_times": {"this_calculation": ["Our DFT code, B3LYP DFPT Γ-point phonons with their ground state (6 atoms, 16 k-points, spin-polarised): 12 min on 32 vCPUs (Intel Xeon).", "Our DFT code, B3LYP single point (6 atoms, 49 k-points, spin-polarised): 1.7 min on 16 vCPUs (AMD EPYC).", "Our DFT code, B3LYP DFPT permittivity and Born charges with their ground state (6 atoms, 49 k-points, spin-polarised): 11 min on 32 vCPUs (AMD EPYC).", "Together these used 12 vCPU-hours."]}}